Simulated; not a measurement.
{"guest": "Si", "face": "NiAl(110)", "about": "Si in place of Al, from the face inwards. That bears on whether it gathers at the face of a growing film of NiAl, or is buried in it. The face was cut from the crystal with a = 2.88 Å, with Al and Ni outermost.", "method": "Plane-wave PAW DFT in VASP 6.6.1, with its usual datasets at 450 eV. rev-vdW-DF2 made the structures, from the proposals of the learned potential PET-MAD. RPBE, BEEF-vdW and r²SCAN+rVV10 are single points on those, with all lengths scaled to each one's own lattice. The face is an ideal one, in a small cell with no other defect, and energies are electronic unless they say otherwise. The slab is Al36Ni36, 10.3 Å thick with its lowest 24 atoms held, in a cell of 0.70 nm² by 23.7 Å. Its k-mesh is 3×3 for structures and 4×4 shifted for energies, which are extrapolated from a Gaussian smearing of 0.2 eV, and have a dipole correction. The slab's runs have no spin, and each state was tested for a magnet from one start in rev-vdW-DF2. Against rev-vdW-DF2's, lengths are +1.3% in RPBE, +0.7% in BEEF-vdW, -0.7% in r²SCAN+rVV10. The guest is counted from solid Si, and the atom that it replaces from solid Al, which needn't be in equilibrium with this compound.", "search": "One Al atom was replaced in each of 3 of its planes. At each site, PET-MAD relaxed 32 starts up to 1.5 Å off the site, and DFT the lowest one or two that stayed within 2.4 Å of it and left the other atoms on theirs. Any structure in which whole planes of the film had slid was set aside, even if lower, since these values are for the unfaulted film. The guest may be lower between the atoms, on top of the face, or where a neighbour has filled the site, none of which is sought here, and nor is any barrier.", "known_errors": ["Our check against measurements, mostly quoted ones, had only lone atoms in pure metals, with no halogen and only two on a lattice site. It added the interstitials' zero-point energies. For the deepest H's energy against the enthalpy of solution in the bulk, in 14 cases (H), rev-vdW-DF2 was off by a mean 0.11 eV (24% of their mean size), and by 21% in the changes between them, which met our mark. The first figure is 42% in RPBE, 52% in BEEF-vdW and 23% in r²SCAN+rVV10. For the face's state against the deepest, beside the enthalpy of segregation, in 15 cases (C, S, Si and H), rev-vdW-DF2 was off by a mean 0.29 eV (23% of their mean size), and by 56% in the changes between them, which missed our mark. The first figure is 25% in RPBE, 25% in BEEF-vdW and 30% in r²SCAN+rVV10. Those on a lattice site were off by 0.70 eV (50%) and 0.75 eV (79%), against measurements that we had marked beforehand as weak.", "In random samples, the differences between a case's states and tops moved by a mean 0.01 eV (1% of their mean size) and at most 0.10 eV, in 174 cases, with two more k-points each way in rev-vdW-DF2. Lone atoms' formation energies then moved by a mean 0.01 eV (1% of their mean size) and at most 0.14 eV, in 171 cases. The Bader charges' grid wasn't tested.", "Our DFT code, a second code with its own datasets, differed on the energies between states and tops by a mean 0.02 eV (1% of their mean size) and at most 0.14 eV, in 122 cases, and in r²SCAN+rVV10 by a mean 0.02 eV (1% of their mean size) and at most 0.15 eV, in 122 cases. It didn't repeat the formation energies.", "On lattice sites, a larger slab moved those differences in rev-vdW-DF2 by a mean 0.11 eV (13% of their mean size) and at most 0.53 eV, in 18 cases, and the formation energies by a mean 0.09 eV (5% of their mean size) and at most 0.59 eV, in 20 cases.", "Between the atoms, a larger slab moved those differences in rev-vdW-DF2 by a mean 0.08 eV (4% of their mean size) and at most 0.37 eV, in 9 cases, and the formation energies by a mean 0.05 eV (4% of their mean size) and at most 0.20 eV, in 9 cases.", "With three times the starts, on the same potential, 1 of 119 states and 1 of 15 tops were new or over 0.05 eV lower."], "sites": [{"site_under_the_outermost_atoms_Å": 0.0, "the_guest_lies": "in the site", "formation_energy_eV": {"rev-vdW-DF2": 0.17, "RPBE": 0.12, "BEEF-vdW": 0.16, "r²SCAN+rVV10": 0.1, "range": "0.07 eV, 51% of their mean size", "signs": "agree"}, "energy_over_that_at_4.2_Å_eV": {"rev-vdW-DF2": -0.23, "RPBE": -0.27, "BEEF-vdW": -0.26, "r²SCAN+rVV10": -0.27, "range": "0.04 eV, 16% of their mean size", "signs": "agree"}, "in_rev-vdW-DF2": {"move_off_the_site_Å": 0.12, "height_over_the_clean_face's_outermost_atoms_Å": -0.12, "nearest_neighbours_Å": {"Ni": [2.41, 2.41, 2.41, 2.41, 2.46, 2.46], "Al": [2.89, 2.89, 2.89, 2.89]}, "bader_charge_e": 0.07, "largest_move_of_a_film_atom_Å": 0.09, "it_and_its_neighbours_Å": "Si 0.00 0.00 -0.12; Ni -2.32 0.63 -0.19; Ni 2.32 -0.64 -0.19; Ni 1.41 1.96 -0.19; Ni -1.41 -1.96 -0.19; Ni 0.47 -1.33 -2.13; Ni -0.47 1.33 -2.13; Al -0.96 2.72 -0.01; Al 0.96 -2.72 -0.01; Al -1.93 -0.68 -2.16; Al 1.93 0.68 -2.16"}}, {"site_under_the_outermost_atoms_Å": 2.1, "the_guest_lies": "in the site", "formation_energy_eV": {"rev-vdW-DF2": 0.22, "RPBE": 0.24, "BEEF-vdW": 0.27, "r²SCAN+rVV10": 0.19, "range": "0.08 eV, 35% of their mean size", "signs": "agree"}, "energy_over_that_at_4.2_Å_eV": {"rev-vdW-DF2": -0.17, "RPBE": -0.15, "BEEF-vdW": -0.15, "r²SCAN+rVV10": -0.18, "range": "0.03 eV, 18% of their mean size", "signs": "agree"}, "in_rev-vdW-DF2": {"move_off_the_site_Å": 0.02, "height_over_the_clean_face's_outermost_atoms_Å": -2.14, "nearest_neighbours_Å": {"Ni": [2.32, 2.32, 2.41, 2.41, 2.43, 2.43, 2.43, 2.43]}, "bader_charge_e": 0.33, "largest_move_of_a_film_atom_Å": 0.1, "it_and_its_neighbours_Å": "Si 0.00 0.00 -2.14; Ni 0.46 -1.30 -0.27; Ni -0.46 1.30 -0.27; Ni -0.46 1.31 -4.11; Ni 0.46 -1.31 -4.11; Ni -2.34 0.65 -2.15; Ni 2.34 -0.65 -2.15; Ni 1.41 1.97 -2.15; Ni -1.41 -1.97 -2.15"}}, {"site_under_the_outermost_atoms_Å": 4.2, "the_guest_lies": "in the site", "formation_energy_eV": {"rev-vdW-DF2": 0.4, "RPBE": 0.39, "BEEF-vdW": 0.42, "r²SCAN+rVV10": 0.37, "range": "0.05 eV, 13% of their mean size", "signs": "agree"}, "in_rev-vdW-DF2": {"move_off_the_site_Å": 0.02, "height_over_the_clean_face's_outermost_atoms_Å": -4.18, "nearest_neighbours_Å": {"Ni": [2.4, 2.4, 2.41, 2.41, 2.43, 2.43, 2.43, 2.43], "Al": [2.89, 2.89, 2.9, 2.9, 2.92, 2.92]}, "bader_charge_e": 0.22, "largest_move_of_a_film_atom_Å": 0.1, "it_and_its_neighbours_Å": "Si 0.00 0.00 -4.18; Ni -0.46 1.30 -2.22; Ni 0.46 -1.30 -2.22; Ni -0.47 1.31 -6.16; Ni 0.47 -1.31 -6.16; Ni 1.41 1.98 -4.17; Ni 2.34 -0.65 -4.17; Ni -1.41 -1.98 -4.17; Ni -2.34 0.65 -4.17; Al 1.94 0.69 -6.22; Al -1.94 -0.69 -6.22; Al -0.97 2.73 -4.18; Al 0.97 -2.73 -4.18; Al -1.94 -0.69 -2.12; Al 1.94 0.69 -2.11"}}], "run_times": ["rev-vdW-DF2 single points on a crystal at several volumes in VASP, 3 runs (1 to 2 atoms): 364 to 395 s each on 16 vCPUs (AMD EPYC).", "RPBE single points on a crystal at several volumes in VASP, 3 runs (1 to 2 atoms): 19 to 28 s each on 16 vCPUs (AMD EPYC).", "BEEF-vdW single points on a crystal at several volumes in VASP, 3 runs (1 to 2 atoms): 347 to 395 s each on 16 vCPUs (AMD EPYC).", "r²SCAN+rVV10 single points on a crystal at several volumes in VASP, 3 runs (1 to 2 atoms): 86 to 367 s each on 16 vCPUs (AMD EPYC).", "a search with the learned potential PET-MAD, 4 runs (72 atoms): 51 to 78 s each on 16 vCPUs (AMD EPYC).", "rev-vdW-DF2 relaxation of a slab in VASP, with the learned potential PET-MAD choosing the steps, 5 runs (72 atoms): 619 to 981 s each on 16 vCPUs (AMD EPYC).", "rev-vdW-DF2 single point on a slab in VASP, with Bader's charges by critic2, 4 runs (72 atoms): 403 to 645 s each on 16 vCPUs (AMD EPYC, Intel Xeon).", "RPBE, BEEF-vdW and r²SCAN+rVV10 single points on a slab in VASP, 4 runs (72 atoms): 1,916 to 3,256 s each on 16 vCPUs (AMD EPYC).", "rev-vdW-DF2 test for spin in VASP, 4 runs (72 atoms): 1,270 to 2,158 s each on 16 vCPUs (AMD EPYC)."]}